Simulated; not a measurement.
{"formula": "MgRuB4", "space_group": "Pbam", "property": "relaxed structure and formation energy", "method": {"name": "r²SCAN", "program": "dft", "known_error": "On alloys and other crystals with few anions or none in our tests, it missed measured formation enthalpies by 0.05 eV per atom and volumes by 1.5% on average. Its competing phases and elements may have used any of our builds. Put on one zero, their energies agreed within 0.13 meV per atom in nine of ten, but about one magnetic run in fifty ended in another state."}, "notes": ["A learned potential took the relaxation's first steps, and DFT finished it. No distortion of lower symmetry was looked for, except any that an order of spins or orbitals brings, so the crystal may be unstable against one.", "The hull is built from a list of measured and predicted phases of these elements, in the same method. Most of those were relaxed by a learned potential and then loosely by DFT, which in a few left the potential's cell as it was.", "In our tests the cohesive energies of 22 transition metals missed by 0.4 eV per atom on average, and a compound carries its elements' errors in proportion.", "The states at the Fermi level are averaged over about 0.1 eV.", "A label such as B1 counts that element's sites, in the structure's order.", "The formation energy is relative to hcp Mg, hcp Ru and α-rhombohedral B.", "Our list of phases has no other structure of this formula, so none was compared."], "values": {"formation_energy_eV_per_atom": -0.245, "energy_above_hull_meV_per_atom": 38, "cohesive_energy_eV_per_atom": 5.71, "band_gap_eV": 0.0, "states_at_fermi_level_per_eV_per_atom": 0.29, "unenhanced_sommerfeld_coefficient_mJ_per_K2_per_mol_of_atoms": 0.67, "density_g_per_cm3": 4.99, "volume_Å3_per_atom": 9.35, "magnetic_order": "none", "dimensions_of_bonding": 3, "is_polar": false, "nearest_neighbours_Å": {"B–B": 1.68, "Ru–B": 2.22, "Mg–B": 2.54}, "neighbours": {"Mg": "14 B at 2.54 to 2.73 Å and 4 Ru at 2.92 to 3.08 Å", "Ru": "10 B at 2.22 to 2.32 Å, 1 Ru at 2.59 Å and 4 Mg at 2.92 to 3.08 Å", "B1": "3 B (1 at 1.72, 1 at 1.73 and 1 at 1.84 Å), 2 Ru at 2.29 Å and 4 Mg (2 at 2.58 and 2 at 2.73 Å)", "B2": "3 B (1 at 1.72, 1 at 1.73 and 1 at 1.75 Å), 4 Ru (2 at 2.31 and 2 at 2.32 Å) and 2 Mg at 2.54 Å", "B3": "3 B (1 at 1.68, 1 at 1.72 and 1 at 1.81 Å), 2 Ru at 2.27 Å and 4 Mg (2 at 2.64 and 2 at 2.66 Å)", "B4": "3 B (1 at 1.72, 1 at 1.81 and 1 at 1.84 Å), 2 Ru at 2.22 Å and 4 Mg (2 at 2.62 and 2 at 2.69 Å)"}, "shortest_distances_of_other_pairs_Å": {"Mg–Mg": 3.42}, "lowest_mixture_of_other_formulas": [{"formula": "Mg2RuB6", "space_group": "Pbam", "share_of_atoms": 0.711, "formation_energy_eV_per_atom": -0.272, "structure_is_from": "OQMD"}, {"formula": "Ru2B3", "space_group": "P6_3/mmc", "share_of_atoms": 0.219, "formation_energy_eV_per_atom": -0.357, "structure_is_from": "the Materials Project"}, {"formula": "MgB7", "space_group": "Imma", "share_of_atoms": 0.07, "formation_energy_eV_per_atom": -0.16, "structure_is_from": "the Materials Project"}], "energy_above_that_mixture_meV_per_atom": 38}, "structure": {"cell": {"a": 5.847, "b": 11.209, "c": 3.424}, "sites": [["Mg", "4g", 0.1272, 0.1503, 0], ["Ru", "4g", 0.1403, 0.4109, 0], ["B", "4h", 0.0187, 0.6958, 0.5], ["B", "4h", 0.1148, 0.5501, 0.5], ["B", "4h", 0.1326, 0.9712, 0.5], ["B", "4h", 0.2052, 0.8141, 0.5]], "relaxed_in": "r²SCAN", "before_relaxation": {"source": "a calculated one from the Open Quantum Materials Database", "space_group": "Pbam", "cell": {"a": 5.859, "b": 11.219, "c": 3.443}, "sites": [["Mg", "4g", 0.1264, 0.1499, 0], ["Ru", "4g", 0.1413, 0.4104, 0], ["B", "4h", 0.0175, 0.6962, 0.5], ["B", "4h", 0.1148, 0.5505, 0.5], ["B", "4h", 0.1324, 0.9713, 0.5], ["B", "4h", 0.2042, 0.8139, 0.5]]}}, "notes_on_the_results": {"notes": ["No lower state came from starting with parallel or opposed spins."]}, "run_times": {"relaxation_and_ground_state": ["The learned potential PET-MAD, first guess at the structure, which DFT may not use (24 atoms): 16 s on 4 vCPUs (AMD EPYC).", "r²SCAN single point, 3 runs (24 atoms): from 14 s (162 k-points, light settings) to 19 s (48 k-points, spin-polarised) on 4 vCPUs (AMD EPYC), summing to 47 s.", "r²SCAN single point, 8 runs: from 7 s (24 atoms, 162 k-points, spin-polarised, light settings) to 17 s (48 atoms, 72 k-points, spin-polarised, light settings) on 16 vCPUs (AMD EPYC), summing to 1.8 min.", "r²SCAN relaxation (24 atoms, 180 k-points, 6 steps): 8 s on 16 vCPUs (AMD EPYC).", "r²SCAN single point with band energies (24 atoms, 216 k-points, bands at 176 k-points): 12 s on 16 vCPUs (AMD EPYC).", "Together these used 38 vCPU-minutes."]}}